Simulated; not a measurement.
{"formula": "RbMnBi", "space_group": "P4/nmm", "property": "electric field gradients and quadrupole couplings", "method": {"name": "r²SCAN+rVV10", "program": "dft", "known_error": "In our tests on 74 crystals, none a known magnet or with a U, 83 quadrupole couplings lay typically 10% from the measured ones, but small ones can be far off, and in four salts with nearly degenerate d orbitals Fe's Mössbauer splittings were mostly 1.6 to 3 times too large."}, "notes": ["The gradients are for atoms at rest. Vzz is the tensor's principal value of largest size. A coupling is the size of eQVzz/h, for the isotope's tabulated quadrupole moment Q (Stone, IAEA, INDC(NDS)-0833, 2021, and for Bi arXiv:2503.19488). The gradients are calculated with harder PAW data than usual, which can change the gradients at elements other than Bi by about a tenth.", "Spin–orbit coupling is left out, which can move the gradients at and beside Bi. In our tests it moved some heavy elements' by next to nothing, and Bi's in Bi₂Se₃ by over half.", "The gradients are those of the magnetic state, whose order, uneven filling of the orbitals or slight distortion can give a site a gradient or an asymmetry that the structure's symmetry forbids. Where it makes a site's atoms differ, the largest is given. An NQR line leaves out the hyperfine field of that order, which would split it.", "The remaining notes are on the crystal's structure and ground state.", "The ground state's two gaps alone don't show whether spin–orbit coupling has inverted the bands.", "Without spin–orbit coupling, the gap in r²SCAN+rVV10 of a compound of Pb, Bi or Po can be far wider than the real one, as it is in PbTe and Bi₂Te₃.", "With spin–orbit coupling a gap in r²SCAN+rVV10 is usually too narrow, unless the bands are inverted, so it needn't be nearer the real one than the gap without.", "r²SCAN+rVV10 can choose the wrong magnetic order, or give one to a crystal that really has none."], "structure": {"origin_choice": 2, "cell": {"a": 4.796, "c": 8.574}, "sites": [["Rb", "2c", 0.25, 0.25, 0.349], ["Mn", "2a", 0.75, 0.25, 0], ["Bi", "2c", 0.25, 0.25, 0.8129]], "relaxed_in": "r²SCAN+rVV10", "starting_structure": "a calculated one from the Materials Project"}, "values": {"sites": {"Rb": {"Vzz_1e21_V_per_m2": 0.52, "asymmetry": 0.0, "isotope": "87Rb", "quadrupole_coupling_size_MHz": 1.66, "highest_NQR_line_MHz": 0.832}, "Mn": {"Vzz_1e21_V_per_m2": 1.31, "asymmetry": 0.0, "isotope": "55Mn", "quadrupole_coupling_size_MHz": 10.5, "highest_NQR_line_MHz": 3.14}, "Bi": {"Vzz_1e21_V_per_m2": 1.25, "asymmetry": 0.0, "Vzz_axis": "along c", "isotope": "209Bi", "quadrupole_coupling_size_MHz": 12.7, "highest_NQR_line_MHz": 2.12}}}, "ground_state": {"method": "r²SCAN+rVV10", "program": "dft", "energy_above_hull_meV_per_atom": 0, "magnetic_order": "antiferromagnetic"}, "notes_on_the_results": {"notes": ["By Löwdin's projections, Bi's p orbital along the axis of Vzz holds 1.55 electrons, and the two across it 1.51 each on average. These counts move charge from anions to cations, so they compare only between sites with like neighbours, and to about 0.03 electron. In our tests an imbalance of under 0.2 electron followed the gradient poorly."]}, "run_times": {"this_property": ["r²SCAN+rVV10 single point with electric field gradients (12 atoms, 128 k-points, spin-polarised, 800 eV cutoff): 33 s on 16 vCPUs (AMD EPYC).", "r²SCAN+rVV10 single point (12 atoms, 128 k-points, spin-polarised): 17 s on 16 vCPUs (AMD EPYC).", "Together these used 13 vCPU-minutes."]}}